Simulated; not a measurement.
{"formula": "C12H20Si2", "space_group": "C222_1", "property": "effective masses", "method": {"name": "r²SCAN+rVV10 without spin–orbit coupling or phonons, as the bare bands' conductivity masses, averaged over each edge's carriers at 300 K", "program": "The DFT code and BoltzTraP2 26.3.1"}, "notes": ["A carrier's mass is the harmonic mean over directions.", "The distance to the next band is the least at one k-point, among the states within 0.1 eV of the edge.", "A density-of-states mass gives the effective density of states at 300 K, and can lie under the conductivity mass where a band isn't parabolic.", "The remaining notes are on the crystal's structure and ground state.", "In a crystal of molecules, the gap in r²SCAN+rVV10 was typically 35 to 45% narrower than by G₀W₀ in our tests."], "caution": "Some of these results are doubtful; see the notes after them.", "structure": {"cell": {"a": 9.882, "b": 10.359, "c": 12.468}, "sites": [["Si", "8c", 0.028, 0.2048, 0.1582], ["C", "8c", 0.0299, 0.2671, 0.8075], ["C", "8c", 0.0787, 0.3723, 0.1166], ["C", "8c", 0.0994, 0.1472, 0.832], ["C", "8c", 0.1189, 0.1482, 0.4241], ["C", "8c", 0.1419, 0.0394, 0.848], ["C", "8c", 0.1796, 0.0933, 0.1337], ["H", "8c", -0.0073, 0.438, 0.1257], ["H", "8c", 0.0526, 0.2802, 0.6347], ["H", "8c", 0.0961, 0.3511, 0.8169], ["H", "8c", 0.0893, 0.1306, 0.5072], ["H", "8c", 0.1114, 0.3759, 0.0328], ["H", "8c", 0.1605, 0.0582, 0.3926], ["H", "8c", 0.1619, 0.4081, 0.1663], ["H", "8c", 0.1986, 0.2214, 0.4226], ["H", "8c", 0.2143, 0.1082, 0.0511], ["H", "8c", 0.2618, 0.1227, 0.1874]], "relaxed_in": "r²SCAN+rVV10", "starting_structure": "a measured one from the Crystallography Open Database"}, "values": {"electron_mass_mₑ": 2.9, "electron_masses_by_direction_mₑ": {"along c": 2.5, "along b": 2.6, "along a": 4.1}, "electron_density_of_states_mass_mₑ": 2.8, "effective_density_of_conduction_states_at_300_K_per_cm3": 1.1e+20, "conduction_bottom_at": "Γ", "distance_to_the_next_conduction_band_eV": 0.0, "hole_mass_mₑ": 11, "hole_masses_by_direction_mₑ": {"along b": 6.3, "along c": 17, "along a": 19}, "hole_density_of_states_mass_mₑ": 9.8, "effective_density_of_valence_states_at_300_K_per_cm3": 7.6e+20, "valence_top_at": "Γ", "distance_to_the_next_valence_band_eV": 0.0}, "ground_state": {"method": "r²SCAN+rVV10", "program": "dft", "energy_above_hull_meV_per_atom": 202, "magnetic_order": "none"}, "notes_on_the_results": {"notes": ["The remaining notes are on the crystal's structure and ground state.", "Its volume ends 8% smaller than in the measured structure from which it began. The calculation leaves out thermal and zero-point expansion."], "on_the_method": {"known_error": "We have no test on crystals of molecules or on bands as narrow as its holes', whose masses depend strongly on the functional, and whose real carriers often hop as small polarons."}}, "run_times": {"this_property": ["r²SCAN+rVV10 single point with band energies, 7 runs (68 atoms, 16 k-points): from 8 s (bands at 1 k-point) to 2.0 min (bands at 320 k-points) on 16 vCPUs, summing to 8.0 min.", "BoltzTraP2, band interpolation and Boltzmann transport (68 atoms, 11 bands, 343 irreducible k-points): 8 s on 4 vCPUs (Intel Xeon).", "Together these used 2.1 vCPU-hours."]}}